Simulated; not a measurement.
{"formula": "Ba12PtAu6", "space_group": "R-3", "property": "plasma frequency and Fermi velocity", "method": {"name": "r²SCAN", "program": "The DFT code and BoltzTraP2 26.3.1", "known_error": "In our tests on 28 metals, its plasma frequencies missed the measured ones by 13% in the median and were mostly too high, most of all in the magnets Fe and FeSn, at 1.7 and 2.6 times the measured."}, "notes": ["BoltzTraP2 interpolated the bands from 2950 irreducible k-points. The sums over the Fermi surface are at 300 K, without spin–orbit coupling. The plasma frequency is Drude's, unscreened. All electrons are taken to have one mean free path λ, which isn't calculated. Correlations that make electrons heavier are left out."], "values": {"plasma_frequency_eV": 1.54, "rms_fermi_velocity_1e5_m_per_s": 2.29, "resistivity_times_mean_free_path_1e-16_ohm_m2": 50.8, "lowest_plasma_frequency_eV": 1.42, "highest_plasma_frequency_eV": 1.75, "resistivity_times_mean_free_path_along_best_axis_1e-16_ohm_m2": 42.1, "resistivity_times_mean_free_path_along_worst_axis_1e-16_ohm_m2": 56.6}, "structure": {"cell": {"a": 14.476, "c": 13.66}, "sites": [["Ba", "18f", 0.0262, 0.2154, 0.3938], ["Ba", "18f", 0.0383, 0.199, 0.8823], ["Pt", "3a", 0, 0, 0], ["Au", "18f", 0.0448, 0.2656, 0.6459]], "relaxed_in": "r²SCAN", "starting_structure": "a calculated one from the Alexandria database"}, "ground_state": {"method": "r²SCAN", "program": "dft", "energy_above_hull_meV_per_atom": 21, "magnetic_order": "none"}, "notes_on_the_results": {"notes": ["The plasma frequency is 1.42 eV in the ab plane and 1.75 along c, with a root mean square of 1.54. On their own k-mesh, these sums have 0.75 states per eV and atom at the Fermi level.", "The resistivity times λ is 56.6 × 10⁻¹⁶ Ω m² in the ab plane and 42.1 along c, with a harmonic mean of 50.8."]}, "run_times": {"this_property": ["r²SCAN single point with band energies, 16 runs (19 atoms, 4×4×4 k-mesh): from 10 s (bands at 19 k-points) to 4.5 min (bands at 590 k-points) on 16 vCPUs, summing to 27 min.", "BoltzTraP2, band interpolation and Boltzmann transport, 6 runs (19 atoms, 12 bands): from 2 s (138 irreducible k-points) to 53 s (2,950 irreducible k-points) on 4 vCPUs (Intel Xeon), summing to 71 s.", "Together these used 7.2 vCPU-hours."]}}